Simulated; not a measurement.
{"material": "amorphous Ta₇₆Lu₁₃Sc₁₁ oxide", "family": "amorphous high-κ oxides", "design": {"base": "Ta", "second": "Lu", "second_percent": 13, "third": "Sc", "third_percent": 11, "fourth": null, "fourth_percent": 0, "nitrogen": 0}, "nominal_atomic_percent": {"Lu": 3.99, "O": 69.33, "Sc": 3.37, "Ta": 23.31}, "method": "One cell of this glass, which learned potentials quenched from the melt and DFT then relaxed. One cell's values scatter about the glass's. Springs kept the hot anions from pairing. So fast a quench leaves more disorder than a real glass has, and the composition may really crystallise or unmix. VASP then calculated the cells in r²SCAN+rVV10 at one k-point, without spin. A cell counts as relaxed if no force is over 0.15 eV/Å. A learned potential proposes how the ions follow a strain or a field, and directions in which it slides are pinned. That can leave one cell's modulus a fifth too high. The moduli are Voigt's averages, an upper bound. Neighbours are counted within 1.32 times the cation's usual distance to its three nearest anions, and their means are over the cations. The mean bond length averages each kind of bond's median. The formation energy is from the elements' crystals and molecules, whose runs had their own cutoff and k-meshes, with no correction. The electrons' responses are plain r²SCAN's. The spectrum is of independent electrons on a finer mesh, with the empty bands raised by HSE06's shift. Tauc's line is fitted where α is 30,000 to 200,000 per cm, and no gap is given where it ends well below the cells' lowest transitions. The index is at 633 nm, from ε∞ in a finite field, with that spectrum's dispersion.", "check_against_measurements": {"summary": "Against measurements on dense films and bulk glasses of oxides and oxynitrides, this method's mean error, and its root-mean-square error in a change, were: density 1% low and 5% (45 cases); Young's modulus 18% low and 21% (29 cases); index 1% high and 3% (34 cases); dielectric constant κ 3% low and 37% (76 cases); Tauc gap 13% low and 23% (31 cases, and 1 with no value). Over amorphous materials of all sorts, they were 1% high and 2% for 50 bond lengths, and 1% high and 13% for 53 coordination numbers. No formation energy or thermal conductivity was compared.", "properties": {"density": {"bar": "met", "least_change_taken_as_resolved": "12%"}, "Young's modulus": {"bar": "missed, with an error in a change of 21% (23% among films), against a bar of 11% and 64% for predicting no change", "least_change_taken_as_resolved": "26%"}, "refractive index": {"bar": "missed, with an error in a change of 4.1% among films, against a bar of 3.5% and 19% for predicting no change", "least_change_taken_as_resolved": "7%"}, "dielectric constant κ": {"bar": "missed, with an error in a change of 37% (45% among films), against a bar of 15% and 90% for predicting no change", "least_change_taken_as_resolved": "57%"}, "Tauc gap": {"bar": "missed, with an error in a change of 23%, against a bar of 9% and 39% for predicting no change", "least_change_taken_as_resolved": "26%"}, "mean bond length": {"bar": "missed, with an error in a change of 2.7% among films, against a bar of 2% and 22% for predicting no change", "least_change_taken_as_resolved": "4%"}, "mean coordination number": {"bar": "missed, with an error in a change of 13% (15% among films), against a bar of 10% and 69% for predicting no change", "least_change_taken_as_resolved": "17%"}}}, "atoms_in_the_cell": {"Lu": 4, "O": 68, "Sc": 3, "Ta": 23}, "density_g_per_cm3": 7.832, "mean_coordination": 5.767, "mean_bond_length_angstrom": 2.026, "formation_energy_ev_per_atom": -3.165, "static_dielectric_constant": 17.169, "refractive_index": 2.093, "tauc_gap_ev": 4.651, "electronic_dielectric_constant": 4.211, "hse06_gap_between_levels_at_gamma_ev": 4.299, "failures": ["It gave no elastic constants. They came out unstable, which this method's noise can cause."], "structure_from_the_learned_potential": {"cubic_cell_side_angstrom": 10.878, "positions_angstrom": {"Lu": [[1.054, 5.417, 10.604], [7.3, 6.251, 6.177], [5.814, 4.228, 9.356], [9.253, 4.759, 8.671]], "O": [[0.584, 4.895, 8.529], [7.914, 7.863, 9.916], [1.555, 7.492, 10.391], [0.726, 5.853, 1.766], [10.168, 7.405, 3.924], [4.163, 5.557, 3.569], [3.477, 9.29, 0.666], [5.315, 10.252, 6.692], [3.254, 3.757, 4.958], [9.794, 6.189, 10.259], [10.384, 8.336, 1.051], [6.191, 7.344, 2.365], [2.881, 7.813, 8.154], [1.77, 8.014, 2.674], [5.132, 7.149, 6.543], [0.819, 10.359, 0.666], [7.039, 1.19, 7.322], [10.212, 3.701, 10.634], [1.868, 2.228, 8.844], [0.8, 3.45, 6.185], [10.217, 1.026, 2.29], [5.934, 4.222, 2.572], [9.136, 10.422, 5.776], [2.587, 7.046, 4.722], [9.347, 2.66, 8.026], [8.59, 1.027, 0.215], [8.853, 10.064, 3.199], [7.931, 8.858, 1.345], [4.149, 2.078, 2.782], [6.585, 1.295, 2.516], [8.697, 6.0, 2.038], [2.409, 3.965, 2.453], [10.599, 8.788, 8.873], [7.395, 7.833, 4.558], [4.549, 0.768, 8.799], [0.848, 5.389, 4.256], [3.432, 10.826, 4.261], [5.121, 2.888, 0.39], [8.437, 10.349, 8.353], [2.265, 10.23, 9.316], [2.899, 4.137, 10.646], [5.753, 4.75, 5.409], [5.972, 5.633, 0.075], [8.753, 5.193, 4.873], [3.468, 6.378, 1.334], [1.204, 2.203, 0.767], [5.043, 9.028, 9.144], [5.418, 1.908, 5.08], [0.845, 1.396, 4.572], [3.13, 1.46, 6.509], [6.702, 10.485, 4.623], [2.883, 9.442, 6.422], [3.238, 1.021, 0.187], [7.211, 2.565, 9.706], [7.338, 8.528, 7.099], [4.974, 3.203, 7.718], [9.139, 6.705, 7.483], [0.781, 9.824, 4.477], [0.875, 10.663, 7.062], [5.403, 9.768, 2.691], [5.992, 0.207, 0.163], [3.102, 4.998, 7.412], [8.102, 3.211, 1.415], [10.452, 0.834, 9.557], [0.598, 7.911, 6.52], [8.871, 1.954, 4.543], [7.218, 5.09, 8.1], [10.428, 3.687, 2.837]], "Sc": [[1.336, 3.378, 4.262], [9.538, 10.274, 1.27], [3.845, 5.753, 5.753]], "Ta": [[8.826, 8.295, 8.397], [9.863, 0.572, 4.244], [2.049, 0.224, 5.584], [2.319, 6.035, 2.853], [8.933, 7.259, 0.655], [5.12, 0.513, 3.6], [1.753, 3.763, 7.683], [6.749, 1.966, 0.8], [4.971, 3.637, 4.135], [7.126, 8.976, 3.178], [0.877, 7.99, 4.695], [9.864, 5.516, 3.506], [4.434, 10.449, 10.304], [3.135, 2.821, 1.037], [5.317, 5.892, 1.77], [1.331, 0.923, 10.105], [9.898, 2.712, 1.29], [4.429, 8.645, 7.39], [4.992, 1.514, 7.147], [7.394, 10.35, 6.465], [8.581, 1.351, 8.978], [1.383, 9.021, 7.952], [1.704, 8.683, 0.872]]}}, "structure_relaxed_by_dft": {"cubic_cell_side_angstrom": 10.886, "positions_angstrom": {"Lu": [[1.091, 5.433, 10.567], [7.294, 6.227, 6.17], [5.786, 4.229, 9.38], [9.278, 4.736, 8.667]], "O": [[0.616, 4.834, 8.514], [7.918, 7.88, 9.914], [1.564, 7.539, 10.3], [0.746, 5.866, 1.734], [10.158, 7.421, 3.925], [4.16, 5.572, 3.553], [3.485, 9.288, 0.68], [5.32, 10.288, 6.666], [3.233, 3.793, 4.95], [9.831, 6.208, 10.232], [10.414, 8.331, 1.018], [6.211, 7.354, 2.389], [2.96, 7.761, 8.127], [1.742, 8.027, 2.688], [5.166, 7.142, 6.51], [0.858, 10.358, 0.716], [7.008, 1.196, 7.355], [10.222, 3.714, 10.65], [1.822, 2.208, 8.864], [0.785, 3.497, 6.156], [10.255, 1.032, 2.29], [5.892, 4.239, 2.543], [9.137, 10.484, 5.787], [2.612, 7.064, 4.727], [9.368, 2.622, 8.041], [8.572, 1.024, 0.251], [8.872, 10.095, 3.195], [7.971, 8.858, 1.356], [4.109, 2.062, 2.793], [6.541, 1.331, 2.542], [8.714, 5.988, 2.0], [2.436, 3.997, 2.444], [10.595, 8.798, 8.862], [7.435, 7.857, 4.568], [4.5, 0.722, 8.779], [0.865, 5.441, 4.232], [3.427, 10.822, 4.327], [5.118, 2.879, 0.394], [8.427, 10.359, 8.357], [2.275, 10.203, 9.368], [2.931, 4.141, 10.635], [5.747, 4.735, 5.395], [6.003, 5.68, 0.073], [8.746, 5.189, 4.832], [3.458, 6.459, 1.318], [1.215, 2.204, 0.779], [5.079, 9.03, 9.156], [5.383, 1.91, 5.097], [0.824, 1.407, 4.624], [3.052, 1.538, 6.533], [6.715, 10.501, 4.614], [2.916, 9.479, 6.51], [3.238, 1.02, 0.181], [7.229, 2.587, 9.737], [7.317, 8.553, 7.108], [4.941, 3.191, 7.741], [9.136, 6.702, 7.462], [0.779, 9.819, 4.539], [0.883, 10.624, 7.126], [5.411, 9.772, 2.7], [5.994, 0.225, 0.158], [3.116, 4.99, 7.414], [8.12, 3.209, 1.45], [10.436, 0.798, 9.641], [0.641, 7.891, 6.549], [8.834, 1.988, 4.509], [7.217, 5.067, 8.105], [10.47, 3.701, 2.845]], "Sc": [[1.331, 3.39, 4.25], [9.577, 10.278, 1.273], [3.853, 5.76, 5.759]], "Ta": [[8.831, 8.299, 8.384], [9.854, 0.612, 4.252], [2.024, 0.206, 5.632], [2.331, 6.062, 2.854], [8.945, 7.264, 0.624], [5.106, 0.494, 3.624], [1.793, 3.712, 7.642], [6.762, 1.969, 0.818], [4.947, 3.634, 4.11], [7.155, 8.996, 3.189], [0.879, 7.973, 4.705], [9.869, 5.54, 3.477], [4.432, 10.441, 10.317], [3.146, 2.822, 1.039], [5.306, 5.936, 1.755], [1.338, 0.9, 10.136], [9.92, 2.72, 1.305], [4.493, 8.645, 7.391], [4.947, 1.507, 7.138], [7.389, 10.384, 6.479], [8.587, 1.335, 9.018], [1.426, 8.965, 8.007], [1.706, 8.663, 0.861]]}}, "run_times": ["melt and quench on the learned potential PET-MAD-S 1.6 (with VASP's single points, to correct its pressure), 6 runs (98 to 104 atoms): 4,521 to 7,981 s each on 4 vCPUs (Intel Xeon).", "r²SCAN+rVV10 relaxation in VASP, 6 runs (98 to 104 atoms): 3,252 to 10,303 s each on 16 vCPUs (AMD EPYC).", "r²SCAN response to a field in VASP, 4 runs (98 to 104 atoms): 2,107 to 4,803 s each on 16 vCPUs (AMD EPYC, Intel Xeon).", "r²SCAN+rVV10 force constants in VASP, 4 runs (98 to 104 atoms): 781 to 1,592 s each on 16 vCPUs (AMD EPYC, Intel Xeon).", "r²SCAN+rVV10 elastic constants in VASP, 5 runs (98 to 104 atoms): 1,306 to 2,772 s each on 16 vCPUs (AMD EPYC, Intel Xeon).", "HSE06 levels in VASP, 4 runs (98 to 104 atoms): 267 to 652 s each on 16 vCPUs (AMD EPYC, Intel Xeon).", "r²SCAN optical spectrum in VASP, 4 runs (98 to 104 atoms): 747 to 1,289 s each on 16 vCPUs (AMD EPYC, Intel Xeon).", "r²SCAN+rVV10 elastic constants in VASP, with no result: 1,381 s on 16 vCPUs (Intel Xeon)."]}